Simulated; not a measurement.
{"formula": "Nb2PtGa", "space_group": "P4/mmm", "property": "orbital make-up of the electronic states", "method": {"name": "r²SCAN, with Löwdin's projections of the states", "program": "our DFT code", "known_error": "In our tests on 61 crystals, our DFT code and VASP agreed within 0.05 eV on a centre and 1 point on a share nine times in ten, but another choice of orbitals often changes a share by 10 to 60% of itself, and typically moves a centre by 0.1 eV, or by 0.3 for an early metal's d and 0.7 for a metal's p."}, "notes": ["Our DFT code projects the states on free atoms' orbitals, made orthogonal by Löwdin's method, and our own script averages over energy, so counts and shares are approximate.", "A shell's centre is the mean energy of the middle 80% of its filled states, over all its element's atoms, and its marks are the means around their 10% and 90% points. Its count includes its share of the bonds, so a formally empty shell has one too.", "Energies are from the Fermi level, and states are counted down to −12 eV, or −17 for Nb 4d, Ga 4s and Ga 4p. A shell may have gaps between its marks, so its centre is a mean and needn't be a level. Weight in a distant band can pull a mark far out, and the centre too.", "Densities of states are of both spins, and are converged to about 5%, except beside narrow peaks and in dips. Those at the Fermi level are averaged over about 0.1 eV, so beside a steep edge they take in its tail.", "The rest of the states lies in shells that aren't named, such as most elements' outer s, or in no orbital, as between the atoms. Most metals' empty p shells aren't projected on, so their neighbours' counts and shares take in part of that weight.", "These states are calculated without spin–orbit coupling, which would split Pt 5d."], "structure": {"cell": {"a": 3.909, "c": 4.256}, "sites": [["Nb", "2e", 0, 0.5, 0.5], ["Pt", "1a", 0, 0, 0], ["Ga", "1c", 0.5, 0.5, 0]], "relaxed_in": "r²SCAN", "starting_structure": "a calculated one from the Alexandria database"}, "values": {"filled_shells": {"Nb 4d": {"electrons_per_atom": 4.3, "centre_eV": -2.42, "lower_mark_eV": -5.5, "upper_mark_eV": -0.4}, "Pt 5d": {"electrons_per_atom": 8.8, "centre_eV": -3.97, "lower_mark_eV": -5.2, "upper_mark_eV": -1.7}, "Ga 4s": {"electrons_per_atom": 1.1, "centre_eV": -7.45, "lower_mark_eV": -8.9, "upper_mark_eV": -2.7}, "Ga 4p": {"electrons_per_atom": 2.3, "centre_eV": -3.43, "lower_mark_eV": -6.1, "upper_mark_eV": -0.9}}, "states_at_the_fermi_level_per_eV_per_atom": 0.73, "mean_states_per_eV_per_atom_in_ranges_from_the_fermi_level": {"−1.5 to 0 eV": 0.75, "−0.3 to 0 eV": 0.76, "0 to 0.3 eV": 0.71, "0 to 1.5 eV": 0.51}, "shares_at_the_fermi_level_percent": {"Nb 4d": 67, "Pt 5d": 16, "Ga 4p": 7, "Ga 4s": 1, "the rest": 9}, "states_at_the_fermi_level_per_eV_per_atom_of_its_element": {"Nb 4d": 0.98, "Pt 5d": 0.47, "Ga 4s": 0.023, "Ga 4p": 0.2}}, "ground_state": {"method": "r²SCAN", "program": "our DFT code", "energy_above_hull_meV_per_atom": 91, "magnetic_order": "none"}, "notes_on_the_results": {"notes": ["Within 1.5 eV of the Fermi level the density of states, per eV and atom and averaged over about 0.1 eV, is highest (0.94) at the lower end of that range. Within 1.5 eV of the Fermi level it is lowest (0.31) at +1.00 eV."]}, "run_times": {"this_property": ["Our DFT code, r²SCAN single point with density of states (4 atoms, 648 k-points, 4,624-point k-mesh for the density of states): 51 s on 4 vCPUs (Intel Xeon)."]}}